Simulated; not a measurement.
{"formula": "MnSn2SbS5", "space_group": "Cmc2_1", "property": "Mössbauer parameters", "of": {"nucleus": "121Sb"}, "method": {"name": "r²SCAN+rVV10", "program": "dft", "known_error": "In our tests its isomer shifts missed 16 measured ones by 0.5 mm/s on average, and its quadrupole couplings missed 83 measured ones of various elements, three of them Sb's, by 10% in the median."}, "notes": ["The parameters are for atoms at rest. Velocities are for the γ ray of 37.13 keV. The coupling is eQVzz, for the ground level's tabulated quadrupole moment Q of −543 mb (Stone, IAEA, INDC(NDS)-0833, 2021).", "The hyperfine field rests on the calculated magnetic order, leaves out its orbital and dipolar parts, and isn't given as a value. At Sb in Pd₂MnSb it was 15% too large (Phys. Rev. C 13, OSTI 7362589).", "The isomer shift is against InSb, from the density at the nucleus by a straight line that is fitted to the measured shifts of 16 sites. In our tests that line put InSb itself at +0.47 mm/s, and not at zero. How well it ranks similar crystals hasn't been tested.", "Spin–orbit coupling is left out, which can move the gradients at and beside Sn and Sb. In our tests it moved some heavy elements' by next to nothing, and Bi's in Bi₂Se₃ by over half.", "The gradients are those of the magnetic state, whose order, uneven filling of the orbitals or slight distortion can give a site a gradient or an asymmetry that the structure's symmetry forbids.", "The remaining notes are on the crystal's structure and ground state.", "A non-collinear magnetic order, of which none was calculated, may be lower.", "r²SCAN+rVV10 can give a metal moments that are too large, or that the real one lacks, and can choose the wrong order."], "caution": "The crystal's structure or ground state is in some doubt; see the notes after the results.", "structure": {"cell": {"a": 3.874, "b": 17.596, "c": 12.485}, "sites": [["Mn", "4a", 0, 0.0628, 0], ["Sn", "4a", 0, 0.3592, 0.3138], ["Sn", "4a", 0, 0.3979, 0.9707], ["Sb", "4a", 0, 0.3045, 0.6802], ["S", "4a", 0, 0.0284, 0.3694], ["S", "4a", 0, 0.1598, 0.6686], ["S", "4a", 0, 0.192, 0.0289], ["S", "4a", 0, 0.2167, 0.3307], ["S", "4a", 0, 0.4761, 0.5902]], "relaxed_in": "r²SCAN+rVV10", "starting_structure": "a calculated one from the Alexandria database"}, "values": {"sites": {"Sb": {"isomer_shift_mm_per_s": -6.73, "quadrupole_coupling_mm_per_s": 1.97, "Vzz_1e21_V_per_m2": -4.49, "asymmetry": 0.43, "Vzz_axis": "towards a neighbouring S", "contact_hyperfine_field_T": null}}}, "ground_state": {"method": "r²SCAN+rVV10", "program": "dft", "energy_above_hull_meV_per_atom": 118, "magnetic_order": "antiferromagnetic"}, "notes_on_the_results": {"notes": ["At Sb the calculation gives a contact hyperfine field of size 2.0 T.", "By Löwdin's projections, Sb's valence shell holds 1.88 s and 2.33 p electrons, of which the p orbital along the axis of Vzz holds 0.79 electrons, and the two across it 0.77 each on average. These counts move charge from anions to cations, so they compare only between sites with like neighbours, and to about 0.03 electron. In our tests an imbalance of under 0.2 electron followed the gradient poorly. In a few test crystals an s electron was worth about −19 mm/s of shift, and a p electron +1.", "The remaining notes are on the crystal's structure and ground state.", "Against the structure on which the magnetic orders were first compared, the lowest one's relaxation strains the crystal by up to 1.2% and shifts atoms by up to 0.09 Å.", "The ground state's bands, in r²SCAN+rVV10, touch or overlap only slightly, and that functional can close a real gap."]}, "run_times": {"this_property": ["r²SCAN+rVV10 single point with electric field gradients, 2 runs (36 atoms, spin-polarised): 2.1 min (60 k-points) and 3.4 min (120 k-points) on 16 vCPUs (AMD EPYC).", "r²SCAN+rVV10 single point (36 atoms, 160 k-points, spin-polarised): 7.0 min on 16 vCPUs (AMD EPYC).", "Together these used 3.3 vCPU-hours."]}}